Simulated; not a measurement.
{"property": "segregation of a dopant, solute or vacancy to a planar fault", "host": "Pt", "host_structure": "fcc", "fault": "coherent twin boundary on (1 1 1)", "guest": "Sn on a site of Pt", "series": ["Guests on sites of Pt at the coherent twin boundary on (1 1 1) in fcc Pt"], "definition": "A segregation energy is that of the cell with the guest at a site, less that with it at the reference, 9.1 Å from the fault's middle. A negative one means that the fault binds the guest.", "method": "r²SCAN, with plane waves and PAW, in a fixed periodic cell of 192 sites, in which the faults lie 18 Å apart and the guest 9.7 Å from its images. The learned potential PET-MAD, which knows no charge, relaxed 15 starts, with the guest or its neighbours pushed off each site. r²SCAN relaxed every atom, from each ideal site, keeping each start's symmetry. The plane waves faded out smoothly about a cutoff of 570 eV, with Gaussian smearing of 0.2 eV, and energies are taken to zero width. It was relaxed on 4×4×1 k-points, and its energy is on 7×7×2. The DFT code's search for lower electronic states ran on each final structure, on the coarser mesh, and included magnetic ones. PBEsol and RPBE repeated the main sites as single points on r²SCAN's structures, at 330 and 330 eV. The structures were scaled by 0.994 for PBEsol and 1.013 for RPBE, which brings the pure host to that functional's own volume. There is no spin–orbit coupling, and no vibration or temperature. Neighbours are listed out to 3.40 Å, or to 1.22 times the nearest one's distance if that is more.", "known_errors": "No segregation energy has been checked directly. The changes that they imply in an intrinsic fault's energy missed their check against four measured alloys of Cu and Ag, with 5 to 10% of solute: all fell, as measured, but the median error was 75% (8 mJ/m²), and the three of Cu fell too far. Wider or longer cells, or denser k-meshes, moved the energies of ten substitutional solutes in nonmagnetic elemental metals by 0.005 eV (5%) on average, and at most by 0.02. Larger cells weren't tried in compounds. A search with three times the starts and no symmetry changed one of 13 cases drawn at random, none of them an interstitial, by over 0.01 eV. That was Ni in TiN, by 0.06, which can leave its site in several directions. A metal's expansion is an estimate, corrected by the finer mesh's stress and a guessed stiffness, and can differ by 0.05 Å from its relaxed structure's.", "segregation_energy_on_the_site_nearest_the_fault's_middle_eV": {"r2SCAN": -0.053, "PBEsol": -0.061, "RPBE": -0.056}, "agreement": "The methods agree on the sign. They span 0.008, or 14% of their mean size.", "lowest_site_near_the_fault": {"height_ang": -2.3, "segregation_energy_eV": {"r2SCAN": -0.062, "PBEsol": -0.067, "RPBE": -0.06}}, "sites": [{"height_ang": 0.0, "segregation_energy_eV": {"r2SCAN": -0.053, "PBEsol": -0.061, "RPBE": -0.056}, "r2SCAN": {"without_the_guest": {"stacking": "hexagonal", "neighbours_ang": "6 Pt at 2.787, 6 Pt at 2.808", "bader_charge_e": -0.01}, "neighbours_ang": "6 Pt at 2.797, 6 Pt at 2.809", "move_off_the_site_ang": 0.0, "bader_charge_e": 1.29, "segregation_on_the_coarser_mesh_eV": -0.042}}, {"height_ang": -2.3, "segregation_energy_eV": {"r2SCAN": -0.062, "PBEsol": -0.067, "RPBE": -0.06}, "r2SCAN": {"without_the_guest": {"stacking": "cubic", "neighbours_ang": "9 Pt at 2.786, 3 Pt at 2.808", "bader_charge_e": 0.0}, "neighbours_ang": "6 Pt at 2.792, 3 Pt at 2.803, 3 Pt at 2.819", "move_off_the_site_ang": 0.04, "bader_charge_e": 1.31, "segregation_on_the_coarser_mesh_eV": -0.053}}, {"height_ang": -4.57, "segregation_energy_eV": {"r2SCAN": -0.003}, "r2SCAN": {"without_the_guest": {"stacking": "cubic", "neighbours_ang": "12 Pt at 2.786", "bader_charge_e": 0.0}, "neighbours_ang": "9 Pt at 2.791, 3 Pt at 2.797", "move_off_the_site_ang": 0.0, "bader_charge_e": 1.32, "segregation_on_the_coarser_mesh_eV": -0.008}}, {"height_ang": -6.85, "segregation_energy_eV": {"r2SCAN": 0.0}, "r2SCAN": {"without_the_guest": {"stacking": "cubic", "neighbours_ang": "12 Pt at 2.787", "bader_charge_e": 0.0}, "neighbours_ang": "12 Pt at 2.794", "move_off_the_site_ang": 0.0, "bader_charge_e": 1.31, "segregation_on_the_coarser_mesh_eV": 0.0}}, {"height_ang": -9.12, "role": "the reference", "stands_at_eV": 0.0, "r2SCAN": {"without_the_guest": {"stacking": "cubic", "neighbours_ang": "12 Pt at 2.787", "bader_charge_e": 0.0}, "neighbours_ang": "6 Pt at 2.792, 6 Pt at 2.797", "move_off_the_site_ang": 0.0, "bader_charge_e": 1.31}}], "change_in_the_fault's_energy_for_each_percent_of_those_sites_mJ_per_m2": {"about": "It's an estimate for dilute guests spread at random, with no segregation. One part sums the energies on the 5 atomic planes of Pt nearest the fault, and is uncertain by about 0.6, from the reference alone. The other is from the fault's own stress, as each per cent changes the lattice by +0.08%, taken as alike along all axes.", "r2SCAN": -2.7, "its_parts": {"from_the_sites": -4.3, "from_the_lattice": 1.6}}, "relaxation_volume_at_the_reference_from_the_cell's_pressure_r2SCAN_ang3": 3.7, "clean_fault_r2SCAN": {"energy_mJ_per_m2": 163, "expansion_along_the_normal_ang": 0.04, "volume_for_each_site_ang3": 15.34}, "perfect_crystal_r2SCAN": {"space_group": "Fm-3m (225)", "unstrained_cell_to_which_the_indices_refer": {"a_ang": 3.942, "b_ang": 3.942, "c_ang": 3.942, "alpha": 90.0, "beta": 90.0, "gamma": 90.0}, "bulk_modulus_at_fixed_shape_and_sites_GPa": 271}, "structures_r2SCAN": {"about": "The atoms are those nearest the guest, in Å from it, with z along the fault's normal.", "cell_ang": [[8.361, -4.827, 0.0], [0.0, 9.655, 0.0], [0.0, 0.0, 36.49]], "at_a_height_of_0.0_ang": ["Sn 0.000 0.000 0.000", "Pt 1.392 2.425 0.000", "Pt 2.797 -0.007 0.000", "Pt -1.404 -2.418 0.000", "Pt 1.404 -2.418 0.000", "Pt -2.797 -0.007 0.000", "Pt -1.392 2.425 0.000", "Pt -1.397 0.807 -2.299", "Pt -1.397 0.807 2.299", "Pt 0.000 -1.613 -2.299", "Pt 0.000 -1.613 2.299", "Pt 1.397 0.807 -2.299", "Pt 1.397 0.807 2.299", "Pt -2.798 -1.615 -2.308", "Pt -2.798 -1.615 2.308", "Pt 2.798 -1.615 -2.308", "Pt 2.798 -1.615 2.308", "Pt 0.000 3.231 -2.308", "Pt 0.000 3.231 2.308", "Pt 4.172 2.409 0.000", "Pt 0.000 -4.817 0.000", "Pt -4.172 2.409 0.000", "Pt 4.178 0.801 -2.309", "Pt 4.178 0.801 2.309", "Pt -2.782 3.218 -2.309", "Pt -2.782 3.218 2.309", "Pt -1.395 -4.018 -2.309", "Pt -1.395 -4.018 2.309", "Pt 1.395 -4.018 -2.309", "Pt 1.395 -4.018 2.309"], "at_the_reference": ["Sn 0.000 0.000 0.000", "Pt 1.396 2.418 0.000", "Pt 2.792 0.000 0.000", "Pt -1.396 -2.418 0.000", "Pt 1.396 -2.418 0.000", "Pt -2.792 0.000 0.000", "Pt -1.396 2.418 0.000", "Pt 1.397 0.806 -2.285", "Pt -1.397 -0.806 2.285", "Pt 1.397 -0.806 2.285", "Pt 0.000 -1.613 -2.285", "Pt 0.000 1.613 2.285", "Pt -1.397 0.806 -2.285", "Pt 2.799 1.616 2.285", "Pt -2.799 -1.616 -2.285", "Pt 0.000 -3.232 2.285", "Pt 2.799 -1.616 -2.285", "Pt -2.799 1.616 2.285", "Pt 0.000 3.232 -2.285", "Pt -4.177 -0.799 2.282", "Pt 2.780 3.218 -2.282", "Pt -2.780 -3.218 2.282", "Pt 4.177 0.799 -2.282", "Pt -1.396 -4.017 -2.282", "Pt 2.780 -3.218 2.282", "Pt 1.396 -4.017 -2.282", "Pt 4.177 -0.799 2.282", "Pt -4.177 0.799 -2.282", "Pt -1.396 4.017 2.282", "Pt -2.780 3.218 -2.282"]}, "run_times": ["r²SCAN relaxation of the perfect crystal, in the DFT code (1 atoms): 16 s on 8 vCPUs (AMD EPYC).", "r²SCAN relaxation of a fault, with single points of it and of the perfect crystal, in the DFT code, in which at least one calculation stopped for want of memory (16 atoms): 1,510 s on 16 vCPUs (Intel Xeon).", "a search of a guest's sites and forms on the learned potential PET-MAD (192 atoms): 61 s on 16 vCPUs (Intel Xeon).", "r²SCAN runs of the wide cell without a guest, in the DFT code (192 atoms): 122 s on 16 vCPUs (AMD EPYC).", "r²SCAN runs of the wide cell without a guest, in the DFT code (192 atoms): 38 s on one H100.", "r²SCAN relaxation and single point of a guest at one site, in the DFT code, 5 runs (192 atoms): 89 to 108 s each on one H100.", "PBEsol search for the perfect crystal's volume, in the DFT code (1 atoms): 5 s on 8 vCPUs (AMD EPYC).", "PBEsol single points on r²SCAN's structures, in the DFT code, 3 runs (192 atoms): 552 to 1,625 s each on 16 vCPUs (AMD EPYC, Intel Xeon, Intel Xeon 6975P-C).", "RPBE search for the perfect crystal's volume, in the DFT code (1 atoms): 5 s on 8 vCPUs (AMD EPYC).", "RPBE single points on r²SCAN's structures, in the DFT code, 3 runs (192 atoms): 1,041 to 1,911 s each on 16 vCPUs (AMD EPYC, AMD EPYC 9755, Intel Xeon)."]}